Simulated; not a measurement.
{"title": "Selective deposition: the packing of a layer of nPrCOOH [butanoic acid] on bare Mo(110)", "series": [{"series": "Selective deposition: a layer of nPrCOOH [butanoic acid] on each surface", "what_changes": "the surface"}, {"series": "Selective deposition: a layer of each inhibitor on bare Mo(110)", "what_changes": "the inhibitor"}], "layer": "a layer of C₄H₇O and O from nPrCOOH, held by C–Mo and O–Mo bonds", "equation": "nPrCOOH → C₄H₇O* + O* + ½ H₂", "notation": "A star marks what is bound to the surface. The bonds to the face that are named or listed are only those of each molecule's largest fragment.", "method": {"slab": "The slab was cut from the bulk crystal, with 4 atomic layers. The lowest 2 are held at the bulk's places. Its pattern was then repeated in a wider cell. For this record DFT relaxed all but the 44 held atoms of the slab's 88 (Mo₈₈), in a periodic cell of 12.96 by 13.34 Å at 117° (1.54 nm²) that is 25 Å high.", "dft": "Plane-wave PAW DFT, with a cutoff of 540 eV (around which the plane waves fade out), a 2×2 mesh of k-points shifted from Γ by 0.5 and 0.5 of a step, Gaussian smearing of 0.2 eV and a dipole correction. Each gas is one molecule in a box, at the same cutoff. Structures were converged on r²SCAN+rVV10's own forces, nearly always to 0.04 eV/Å, and to 0.1 unless a doubt says otherwise, by our optimiser, in which a learned potential only chooses the next point. Each energy is then a single point with a search for lower electronic states, magnetic ones included. The values in optB88-vdW, rev-vdW-DF2 and RPBE are such single points on r²SCAN+rVV10's structures, and not those methods' own minima or saddles. RPBE has no dispersion term, so can put a state that dispersion binds, as it does a large adsorbed molecule, far too high.", "form": "Its form is the product of a first reaction on the clean face: scission of its O–H bond, in whose relaxed product other bonds changed too (C–O parted). Our rule on r²SCAN+rVV10's rates picked it as the likeliest to last, of the forms that were calculated. The hydrogen that it leaves on the face is taken to go as H₂, with no barrier calculated. The fragment may well go on to lose more, which this layer leaves out.", "search": "Molecules were added one at a time, from 693 starts in all, which the potential PET-MAD (PET-MAD-S 1.6, learned from r²SCAN without spin), with D3(BJ) added, relaxed and ranked. The molecules could change their sites, and evenly spaced starts were tried too. The best were also annealed from 450 K with a second learned potential. At each listed coverage DFT took a few steps from the best few of each search, and relaxed the lowest. A lower packing may exist.", "lower_forms": "In r²SCAN+rVV10, a start from the packing of an inhibitor with other tails found the cell with 5 molecules 0.27 eV lower. DFT relaxed each such form, in which molecules or protons have moved, and perhaps some of the face's own atoms and bonds. The energies below are the lowest forms', but the structures, their other properties and the run times are the first search's."}, "known_errors": ["This method's transition states missed our check against measurements: r²SCAN+rVV10 put 18 of 19, mostly of small molecules on silicon and metals, lower against the gas than experiments do, and was off by 0.38 eV on average (76% of their mean size, or 3.7 decades in a rate at 250 °C), and rev-vdW-DF2 by 0.30 eV (59%). A second check judged r²SCAN+rVV10's mean errors by pass marks that we fixed beforehand. Its measurements are mostly of small molecules, and its desorptions mostly of weakly bound ones, near 200 K. The 55 free-energy barriers to desorption from metals were 22% off, mostly too high, which passes, but is no better than guessing one value for all (rev-vdW-DF2 was 30% off, mostly too low, and misses). Without Au and Ag r²SCAN+rVV10's error is 32%, which would miss. The 31 on bare oxides and graphite were 18% off, which passes (rev-vdW-DF2 was 29% off, and misses). The 20 prefactors of desorption were 1.5 decades off, mostly too high, which only just passes, but is no better than guessing one value for all. The 16 free-energy barriers to a first reaction on metals were 26% off, mostly too low, which misses (rev-vdW-DF2 was 26% off, mostly too low, and misses). The 14 free-energy barriers to a layer's decomposition on metals were 51% off, mostly too high, which misses, and is no better than guessing one value for all (rev-vdW-DF2 was 50% off, and misses). The worst was four times too high, in a perfect layer that left its fragments no free site, and 3 more layers gave no value. The 10 chances that a precursor reacts at a collision were 4.2 decades off, too high in 8, which misses, and is no better than guessing one value for all (rev-vdW-DF2 was 4.0 decades off, too high in 8, and misses). About half of those references are our estimates from the dose that saturates a face, whereas the calculation is for its best site. The 12 chances that H₂ or CH₄ reacts at a collision with a metal were 1.6 decades off, too high in 12, which passes (rev-vdW-DF2 was 1.0 decades off, too high in 10, and passes). The 43 full layers' densities were 27% off, which misses. On metals the outcome was right for 42 of 43 molecules that react on heating, and 18 of 27 that leave whole, which misses. Another 5 of its slowest cases hadn't ended. No rate was checked for a precursor of Mo, Ru or Hf, on a native oxide, or for any precursor on a layer.", "Of 30 random early layers that were searched again, twice as hard and from another seed, 28 (nine on conductors) were compared in r²SCAN+rVV10, as the other two had since been given another form. The full layer's count changed in 10 (36%), by one molecule in seven and by two in three, so its density is rough. At the same coverage the mean energy of adding moved by 0.05 eV on average (4% of its mean size), either way. The first molecule's moved by over 0.1 eV in five, and by 0.69 eV (32%) at most.", "Every molecule takes one form, that of the first on the clean face, and counts only if it lies about as close to the face as that. Later reactions, such as further bonds to the face or cross-links, are left out, as are the barriers to adding each molecule. The cell holds a whole number of molecules, so the density comes in steps of 0.65 per nm². A real layer has disorder and gaps that so small a cell can't show.", "Energies are electronic ones, extrapolated to no smearing, with no zero-point, thermal or entropy terms and no spin–orbit coupling. They hold for this slab and coverage, and the slab's size wasn't varied for this case.", "These are calculated steps on ideal slabs, and no forecast of whether or where a film grows, even where the methods agree. A rule that we built on such steps called 22 of 50 published cases of selective deposition rightly (44%), where always saying “no selectivity” gets 25."], "doubts": ["Some of these results are doubtful; see the notes after them."], "coverages": {"about": "An energy of adding is the equation's, for each molecule that was added since the row before, and is negative where that is favourable. Heights are those of each molecule's top atom above the clean face's four highest heavy atoms. The hidden share and the widest opening (a circle's diameter) are of the molecules' van der Waals spheres, seen from straight above. The spacing is the mean distance to the nearest molecule's foot. Charges are Bader's, for each molecule's largest fragment. All but the energies are r²SCAN+rVV10's.", "in_order": [{"molecules": 0, "per_nm2": 0.0, "dipole_e_Å": 0.1, "work_function_eV": 4.76}, {"molecules": 1, "per_nm2": 0.7, "energy_of_adding_eV": {"r²SCAN+rVV10": -4.09, "rev-vdW-DF2": -3.81, "optB88-vdW": -3.86, "RPBE": -2.44}, "bonds_to_the_face": {"C–Mo": {"for_each_molecule": 3.0, "mean_Å": 2.26}, "O–Mo": {"for_each_molecule": 3.0, "mean_Å": 2.23}}, "heights_Å": [5.7], "spacing_Å": 13.0, "hidden_share": 0.2, "widest_opening_Å": 9.5, "charge_e": -1.16, "dipole_e_Å": 0.4, "work_function_eV": 4.41}, {"molecules": 2, "per_nm2": 1.3, "bonds_to_the_face": {"C–Mo": {"for_each_molecule": 3.0, "mean_Å": 2.27}, "O–Mo": {"for_each_molecule": 3.0, "mean_Å": 2.24}}, "heights_Å": [4.7, 5.8], "spacing_Å": 5.4, "hidden_share": 0.4, "widest_opening_Å": 4.4, "charge_e": -1.18, "dipole_e_Å": 0.65, "work_function_eV": 4.09}, {"molecules": 3, "per_nm2": 2.0, "bonds_to_the_face": {"C–Mo": {"for_each_molecule": 3.0, "mean_Å": 2.26}, "O–Mo": {"for_each_molecule": 3.0, "mean_Å": 2.23}}, "heights_Å": [4.6, 4.7, 4.8], "spacing_Å": 5.3, "hidden_share": 0.59, "widest_opening_Å": 4.1, "charge_e": -1.19, "dipole_e_Å": 0.77, "work_function_eV": 3.94}, {"molecules": 4, "per_nm2": 2.6, "bonds_to_the_face": {"C–Mo": {"for_each_molecule": 3.0, "mean_Å": 2.26}, "O–Mo": {"for_each_molecule": 3.0, "mean_Å": 2.23}}, "heights_Å": [4.6, 4.8, 5.0, 5.7], "spacing_Å": 5.2, "hidden_share": 0.76, "widest_opening_Å": 2.6, "charge_e": -1.17, "dipole_e_Å": 0.86, "work_function_eV": 3.82}, {"molecules": 5, "per_nm2": 3.3, "bonds_to_the_face": {"C–Mo": {"for_each_molecule": 3.0, "mean_Å": 2.29}, "O–Mo": {"for_each_molecule": 2.4, "mean_Å": 2.18}}, "heights_Å": [4.8, 5.8, 5.8, 5.8, 5.8], "spacing_Å": 4.2, "hidden_share": 0.86, "widest_opening_Å": 2.4, "charge_e": -1.1, "dipole_e_Å": 0.76, "work_function_eV": 3.94}, {"molecules": 6, "per_nm2": 3.9, "is": "the full layer", "bonds_to_the_face": {"C–Mo": {"for_each_molecule": 3.0, "mean_Å": 2.28}, "O–Mo": {"for_each_molecule": 2.2, "mean_Å": 2.17}}, "heights_Å": [4.8, 5.7, 5.9, 5.9, 6.0, 6.0], "spacing_Å": 3.4, "hidden_share": 0.97, "widest_opening_Å": 0.7, "charge_e": -1.04, "dipole_e_Å": 0.73, "work_function_eV": 3.97}, {"molecules": 7, "per_nm2": 4.6, "is": "one more than the full layer", "bonds_to_the_face": {"C–Mo": {"for_each_molecule": 2.7, "mean_Å": 2.29}, "O–Mo": {"for_each_molecule": 2.0, "mean_Å": 2.12}}, "heights_Å": [5.5, 5.9, 5.9, 6.1, 6.3, 6.3, 6.3], "spacing_Å": 3.2, "hidden_share": 0.97, "widest_opening_Å": 1.2, "charge_e": -0.96, "dipole_e_Å": 0.72, "work_function_eV": 3.97}]}, "full_layer": {"criterion": "By our own criterion the layer is full once further molecules would each gain over 1.9 eV less than the first, on average. That is, roughly and within bounds of our own, how much more weakly a molecule could bind and still be taken up and stay at 200 °C.", "molecules": 6, "per_nm2": 3.9, "count_by_each_method_among_the_listed_coverages": {"r²SCAN+rVV10": 6, "rev-vdW-DF2": 6, "optB88-vdW": 7, "RPBE": 5}}, "values": [{"quantity": "the energy of adding the first molecule", "eV": {"r²SCAN+rVV10": -4.09, "rev-vdW-DF2": -3.81, "optB88-vdW": -3.86, "RPBE": -2.44}, "agreement": "The slab's 3 methods with dispersion agree on the sign, and span 0.28 eV, or 7% of r²SCAN+rVV10's value. RPBE, without dispersion, has the same sign as r²SCAN+rVV10."}, {"quantity": "the mean energy of adding a molecule, up to the full layer", "eV": {"r²SCAN+rVV10": -3.62, "rev-vdW-DF2": -3.33, "optB88-vdW": -3.41, "RPBE": -1.7}, "agreement": "The slab's 3 methods with dispersion agree on the sign, and span 0.29 eV, or 8% of r²SCAN+rVV10's value. RPBE, without dispersion, has the same sign as r²SCAN+rVV10."}], "notes": ["On a 3×3 mesh of k-points, r²SCAN+rVV10 moves the first molecule's energy by +0.00 eV (0%).", "On a 3×3 mesh of k-points, r²SCAN+rVV10 moves the full layer's mean energy by +0.01 eV (0%)."], "structure": {"about": "The full layer as r²SCAN+rVV10 relaxed it, in Å, without the hydrogens on carbon. The vacuum lies along +z.", "cell_in_the_plane": [[12.96, 0.0], [-6.1, 11.86]], "molecules": ["C 3.30 13.57 16.71; C 2.47 12.48 16.05; C 1.42 13.06 15.10; C 0.82 12.13 14.08; O -0.52 11.76 14.31; O 2.82 7.50 13.87", "C 1.76 0.76 17.74; C 1.19 0.53 16.34; C 2.18 -0.22 15.45; C 1.59 -0.70 14.14; O 0.31 -1.20 14.25; O 6.80 4.90 13.82", "C 11.50 5.34 17.90; C 10.89 5.15 16.52; C 11.00 6.44 15.69; C 10.59 6.29 14.26; O 9.46 5.46 14.13; O 5.18 12.52 13.85", "C 3.78 4.24 17.73; C 3.00 3.83 16.49; C 3.01 4.94 15.43; C 2.34 4.51 14.15; O 0.98 4.24 14.31; O 4.80 9.79 13.88", "C 1.85 8.64 17.83; C 0.90 8.30 16.69; C 0.94 9.37 15.59; C 0.26 8.95 14.32; O -1.11 8.91 14.40; O 11.68 3.30 13.83", "C -7.01 7.95 17.88; C -6.48 8.50 16.56; C -6.26 7.38 15.54; C -5.71 7.89 14.23; O -4.41 8.36 14.35; O 4.67 2.65 13.88"], "atoms_of_the_face_that_they_are_bonded_to": "Mo 6.19 6.52 12.69; Mo 4.11 11.28 12.65; Mo 3.84 8.61 12.57; Mo 3.40 5.96 12.65; Mo 7.98 1.63 12.58; Mo 1.56 10.79 12.61; Mo 1.17 8.05 12.68; Mo 0.82 5.41 12.61; Mo 5.72 3.78 12.57; Mo 5.23 1.10 12.63; Mo -1.11 10.28 12.78; Mo -1.51 7.54 12.72; Mo -1.90 4.86 12.64; Mo 3.11 3.20 12.66; Mo 2.56 0.55 12.60; Mo -3.74 9.70 12.68; Mo 8.85 7.10 12.73; Mo 8.37 4.31 12.66; Mo 0.38 2.81 12.76; Mo -0.02 0.21 12.76; Mo 6.42 9.22 12.77; Mo 10.61 2.12 12.63"}, "notes_on_the_results": {"doubts": ["A lone molecule's first product reacted further as DFT relaxed it, and the layer is of what it became. In a crowded layer that might not happen."]}, "run_times": ["search for a layer's packing with the learned potential PET-MAD and D3(BJ), 9 runs (101 to 205 atoms): 239 to 886 s each on 32 vCPUs (AMD EPYC, Intel Xeon).", "r²SCAN+rVV10 relaxation, with the learned potential PET-MAD choosing the steps, 3 runs (88 to 153 atoms): 86 to 624 s each on 16 vCPUs (AMD EPYC, Intel Xeon).", "r²SCAN+rVV10 single point, with a search for lower electronic states, 12 runs (88 to 192 atoms): 847 to 3,101 s each on 16 vCPUs (AMD EPYC, Intel Xeon).", "anneals by molecular dynamics, and relaxations with a learned potential, and not DFT, 8 runs (101 to 192 atoms): 134 to 225 s each on one shared H100.", "r²SCAN+rVV10 start of a relaxation, with the learned potential PET-MAD choosing the steps, 40 runs (101 to 192 atoms): 145 to 1,691 s each on 16 vCPUs (AMD EPYC, Intel Xeon).", "r²SCAN+rVV10 relaxation of a molecule in the DFT code, with the learned potential PET-MAD choosing the steps, 2 runs (2 to 14 atoms): 11 to 38 s each on 8 vCPUs (AMD EPYC, Intel Xeon).", "r²SCAN+rVV10 single point of a molecule in the DFT code, with a search for lower electronic states, 2 runs (2 to 14 atoms): 20 to 39 s each on 8 vCPUs (AMD EPYC, Intel Xeon).", "search for a layer's weakest molecule with the learned potential PET-MAD and D3(BJ) (166 atoms): 58 s on 16 vCPUs (Intel Xeon).", "rev-vdW-DF2 single point, with a search for lower electronic states, 8 runs (88 to 179 atoms): 387 to 2,042 s each on 16 vCPUs (AMD EPYC, Intel Xeon).", "optB88-vdW single point, with a search for lower electronic states, 8 runs (88 to 179 atoms): 384 to 1,699 s each on 16 vCPUs (AMD EPYC, Intel Xeon).", "RPBE single point, with a search for lower electronic states, 8 runs (88 to 179 atoms): 481 to 1,737 s each on 16 vCPUs (AMD EPYC, Intel Xeon).", "rev-vdW-DF2 single point of a molecule in the DFT code, with a search for lower electronic states, 2 runs (2 to 14 atoms): 18 to 67 s each on 8 vCPUs (AMD EPYC, Intel Xeon).", "optB88-vdW single point of a molecule in the DFT code, with a search for lower electronic states, 2 runs (2 to 14 atoms): 16 to 69 s each on 8 vCPUs (AMD EPYC, Intel Xeon).", "RPBE single point of a molecule in the DFT code, with a search for lower electronic states, 2 runs (2 to 14 atoms): 9 to 42 s each on 8 vCPUs (AMD EPYC, Intel Xeon).", "r²SCAN+rVV10 single point, with a search for lower electronic states, 2 runs (101 to 166 atoms): 1,877 to 2,743 s each on 32 vCPUs (Intel Xeon)."]}